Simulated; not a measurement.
{"formula": "La2MgMnSe5", "space_group": "Cmc2_1", "property": "magnetic ground state among collinear orders", "method": {"name": "r²SCAN", "program": "dft", "known_error": "On insulators without a U in our tests, it told rightly whether a magnet has a net moment or is an antiferromagnet in 124 of 135, missed measured ordered moments by 0.4 μB on average, and gave an order to 9 of 22 that really have none."}, "notes": ["The moments are spins alone, and a site's is that within a sphere whose radius is about 0.4 of its atom's shortest bond.", "A label such as Se3 counts that element's sites, in the structure's order."], "caution": "Some of these results are doubtful; see the notes after them.", "structure": {"cell": {"a": 4.171, "b": 17.498, "c": 12.23}, "sites": [["La", "4a", 0, 0.114, 0], ["La", "4a", 0, 0.1315, 0.3841], ["Mg", "4a", 0, 0.2053, 0.6736], ["Mn", "4a", 0, 0.4407, 0.2314], ["Se", "4a", 0, 0.0496, 0.6261], ["Se", "4a", 0, 0.2877, 0.0246], ["Se", "4a", 0, 0.3101, 0.3299], ["Se", "4a", 0, 0.3564, 0.6869], ["Se", "4a", 0, 0.4969, 0.9128]], "relaxed_in": "r²SCAN", "starting_structure": "a calculated one from the Alexandria database"}, "values": {"magnetic_order": "antiferromagnetic", "kind_of_order_is_decided_in_this_method": true, "net_moment_μB_per_formula_unit": 0.0, "site_moments_μB": {"Mn": [4.14, -4.14], "Se3": [0.03, -0.03]}, "list_of_orders": [{"order": "the ground state's order (spins opposed in all of the Mn–Mn pairs at 4.18 Å, none at 6.45 Å and half at 8.98 Å)", "energy_meV_per_magnetic_atom": -45}, {"order": "spins opposed in all of the Mn–Mn pairs at 4.18 Å, half at 6.45 Å and half at 8.98 Å", "energy_meV_per_magnetic_atom": -43}, {"order": "spins opposed in all of the Mn–Mn pairs at 4.18 Å, all at 6.45 Å and half at 8.98 Å", "energy_meV_per_magnetic_atom": -42}, {"order": "spins opposed in none of the Mn–Mn pairs at 4.18 Å, all at 6.45 Å and none at 8.98 Å", "energy_meV_per_magnetic_atom": -4.9}, {"order": "parallel spins", "energy_meV_per_magnetic_atom": 0}]}, "ground_state": {"method": "r²SCAN", "program": "dft", "energy_above_hull_meV_per_atom": 20}, "notes_on_the_results": {"notes": ["By their coarse meshes of k-points, the list's energies can be several meV off.", "Spins are opposed in all of the Mn–Mn pairs at 4.17 Å. The spins form alternating (110) layers, 4.1 Å apart.", "This is the lowest state found from nine collinear starts. The list's distances and energies, per Mn, are from rougher runs with fewer k-points, on the structure relaxed from parallel spins. With the two compared states relaxed and with the full k-points, this state lies 46 meV per Mn below parallel spins. The list leaves out further states, from −4.6 up.", "Without a U, the gap in r²SCAN of a compound with moments on an open d shell can be several times too narrow."]}}